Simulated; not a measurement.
{"property": "XPS core-level shifts at a defect", "host": "β-Si₃N₄", "formula": "Si3N4", "space_group": "P6_3/m", "defect": "Sb on a site of N", "symbol": "Sb_N(-2)", "charge": -2, "series": ["Core-level shifts of Sb in β-Si₃N₄", "Core-level shifts of the host's atoms around a guest on a site of N in β-Si₃N₄"], "method": "Every value is calculated by DFT, and not measured, in the plane-wave PAW program VASP 6.6.1. The cell has 168 sites, on a lattice from r²SCAN in our DFT code, with one mean-value k-point, a cutoff of 410 eV and the PAW files N, Sb_d_GW and Si_GW. The start is the lowest state of this charge in an earlier search of many sites, shapes and spins, in r²SCAN and HSE06. Its relaxation is in the meta-GGA r²SCAN, as a closed shell. That state's bonds, charges and core levels are used to choose at most three atoms, within 5.5 Å of the defect. On that structure, r²SCAN, the screened hybrid HSE06 and the GGA PBEsol give each one's binding energy as the difference of two total energies (ΔSCF), without and with a whole core hole. Its electron leaves the cell, the valence electrons relax, and the atoms and the other core electrons are held. The hole has no spin, and there is no spin–orbit coupling. Such an energy holds a constant of the PAW file, so only its shift is given, from a reference in the same supercell. Our own code aligns each cell with the perfect one by its far atoms' core levels, and takes out the potential of a charged defect's images, as Kumagai and Oba's point charges (Phys. Rev. B 89, 195205) in the crystal's calculated static permittivity. Bader charges are from critic2, with the smooth valence density summed in the whole density's basins, so they can differ from all-electron ones. The warm-ups start from neutral atoms' density, which in a charged cell draws a harmless warning from VASP's mixer (BRMIX).", "definitions": "A positive shift is to a higher binding energy. It's that between two peaks of one sample, with one Fermi level, in the limit of few defects. A defect that moves the Fermi level also moves all the peaks together, which isn't counted. A charged defect's own potential is counted, with no screening by free carriers or by a nearby defect of the other sign. The initial-state part is from the Kohn–Sham core level in the ground state, and the screening part is the rest, which is negative where the electrons screen the hole better than at the reference. The final state is the one that an SCF with a closed shell reached, and there are no satellites, widths or intensities. Few atoms lie beside a dilute defect, so a shift doesn't show that its peak could be seen. A small v is a vacancy.", "lab_check": "This method missed its lab check, whose mark was a mean miss of 25%. On 36 shifts of a host's atom with one or two known bonds changed, r²SCAN's mean miss was 0.63 eV, or 56% of the measured shifts' mean size (59% in HSE06 and 52% in PBEsol). Of the 34 that were measured at 0.3 eV or more, it gave 33 the right sign and 1 almost no shift, but it gave the smaller shift of Si–H in silicon the wrong sign. All are lines of O, C, Si, Ge or As, so no metal's line was checked, and none was measured at a lone defect in a bulk crystal. They are of the same bond at a surface, at an interface or in a film, where its strain, screening and charge differ. Our shift was too large in 13 of the 14 where our defect was charged (mostly O–H), and too small in 15 of the 22 where it was neutral. On 6 shifts between two forms of a guest, mostly in heavily doped or implanted samples, r²SCAN's mean miss was 2.55 eV (89%), with every sign right. Most of that miss is from two shifts in SiO₂ between forms of opposite charge, which it made about 2.5 times too large.", "known_error": "In our tests in r²SCAN, a cell about twice as large moved 35 shifts at 16 charged defects by a mean 0.02 eV (1.5% of their mean size) and at most 0.08, and 12 shifts at 6 neutral ones by a mean 0.04 eV (6%) and at most 0.15, at a deep defect in silicon. A cutoff of 600 eV with harder PAW files for the light elements moved 20 shifts by a mean 0.01 eV (0.7%). Like atoms' core levels in the perfect cells differ by up to 0.04 eV, and mostly by under 0.01, so a shift of under 0.1 eV means little. Searching 47 defects again, with three times the random moves, found a state that was over 0.1 eV lower at 5 of their 154 stable charges (3%), all in oxides.", "notes": ["In our tests on a few gas molecules, the frozen core of this PAW file for Si made Si 2p shifts about 10% larger than all-electron ΔSCF's in PySCF with bonds to F or Cl, and about 20% with bonds to O."], "lines": [{"line": "Sb 3d", "atom": "Sb1", "which": "the defect's own Sb", "neighbours_in_r²SCAN": "5 Si at 2.37 to 2.99 Å and 4 N at 2.71 to 2.99 Å", "Bader_charge_in_r²SCAN_e": -0.12, "against": "the line of Sb_Si(+1) in the same crystal", "shift_eV": {"r²SCAN": -5.77, "HSE06": -5.85, "PBEsol": -5.42}, "agreement_between_methods": "The three methods agree on the sign. They span 0.43 eV, or 8% of their mean size.", "parts_in_r²SCAN_eV": {"initial_state": -5.15, "screening": -0.62}, "alignment_and_images_included_in_r²SCAN_eV": -1.2, "reference_sites_in_r²SCAN": [{"neighbours": "4 N at 1.93 to 1.94 Å", "Bader_charge_e": 2.55}]}, {"line": "Si 2p", "atom": "Si3", "which": "the Si whose bonds the defect changes most, or one of several such, which is on or near a site of its own, 1.6 Å from the nearest part of the defect", "neighbours_in_r²SCAN": "2 N at 1.74 to 1.80 Å, 1 Sb at 2.37 Å and 1 Si at 2.43 Å", "Bader_charge_in_r²SCAN_e": 1.46, "against": "the line of Si in the perfect crystal", "shift_eV": {"r²SCAN": -3.56, "HSE06": -3.47, "PBEsol": -3.29}, "agreement_between_methods": "The three methods agree on the sign. They span 0.27 eV, or 8% of their mean size.", "parts_in_r²SCAN_eV": {"initial_state": -2.56, "screening": -1.0}, "alignment_and_images_included_in_r²SCAN_eV": -0.69, "reference_sites_in_r²SCAN": [{"neighbours": "4 N at 1.73 to 1.74 Å", "Bader_charge_e": 3.08}]}, {"line": "N 1s", "atom": "N6", "which": "the N whose bonds the defect changes most, or one of several such, which is on or near a site of its own, 2.7 Å from the nearest part of the defect", "neighbours_in_r²SCAN": "2 Si at 1.65 to 1.66 Å", "Bader_charge_in_r²SCAN_e": -2.2, "against": "the line of N on the same kind of site in the perfect crystal", "shift_eV": {"r²SCAN": -3.33, "HSE06": -3.34, "PBEsol": -3.13}, "shift_from_the_mean_line_of_all_its_sites_eV": {"r²SCAN": -3.23, "HSE06": -3.24, "PBEsol": -3.03}, "agreement_between_methods": "The three methods agree on the sign. They span 0.21 eV, or 6% of their mean size.", "parts_in_r²SCAN_eV": {"initial_state": -2.79, "screening": -0.54}, "alignment_and_images_included_in_r²SCAN_eV": -0.67, "reference_sites_in_r²SCAN": [{"is_this_atom's": true, "share": 0.75, "neighbours": "3 Si at 1.73 to 1.74 Å", "Bader_charge_e": -2.31, "shift_from_the_mean_eV": 0.1}, {"share": 0.25, "neighbours": "3 Si at 1.73 Å", "Bader_charge_e": -2.31, "shift_from_the_mean_eV": -0.3}]}], "structure_in_r²SCAN": {"shape": "One Sb lies between the sites, with 5 Si at 2.37 to 2.99 Å and 4 N at 2.71 to 2.99 Å. A 3-fold site of N is empty, 1.84 Å from the Sb. Of the host's other atoms, these have drawn together: Si–Si from 3.05 to 2.43 Å. Of the host's other atoms, these have drawn apart: Si–N from 1.74 to 2.71 Å. The empty site of N is of kind 1 of 2, which has 3 Si at 1.73 to 1.74 Å in the perfect crystal.", "largest_force_eV_per_Å": 0.03, "triplet_above_the_closed_shell_at_this_structure_and_k_point_eV": 1.55, "nearest_and_most_shifted_atoms": {"columns": "atom, x, y and z (Å from the defect's middle), Bader charge (e), and initial-state shift (eV; N 1s, Sb 3d and Si 2p) from its own site in the perfect crystal, or for one of the defect's own atoms from its reference", "rows": ["Sb1 0.876 -0.166 0.230 -0.12 -5.15", "Si2 -0.834 0.906 -1.628 +2.04 -1.52", "Si3 -0.952 -1.342 -0.706 +1.46 -2.56", "Si4 -0.850 1.165 1.302 +2.13 -1.53", "N5 2.511 -2.276 -0.219 -2.29 -0.44", "N6 0.135 -2.437 1.522 -2.20 -2.79", "N7 -2.251 2.057 -1.670 -2.29 -0.83", "N8 0.429 2.409 1.305 -2.31 -1.17", "N9 -2.368 -2.257 -0.263 -2.33 -0.95", "N10 -2.289 2.154 1.259 -2.31 -0.71", "N11 0.423 2.277 -1.734 -2.31 -1.40", "Si12 1.231 2.698 -0.244 +3.05 -0.72", "Si13 1.721 -2.823 1.308 +3.06 -1.48", "N14 2.878 2.009 -0.226 -2.31 -0.60", "N15 -0.908 0.157 2.770 -2.31 -1.08", "N16 -0.761 0.166 -3.272 -2.32 -1.42", "Si17 -0.674 -1.609 2.705 +3.07 -1.52"]}, "references": {"Sb_Si(+1)": "One Sb lies on a 4-fold site of Si, with 4 N at 1.93 to 1.94 Å."}, "primitive_cell_Å": ["0.0000 0.0000 -2.9061", "3.8027 -6.5865 0.0000", "-7.6055 0.0000 0.0000"], "supercell_matrix": [[0, 2, 1], [0, 1, -1], [-4, -1, 0]], "nearest_image_Å": 13.2}, "run_times": ["r²SCAN relaxation in VASP, with core levels and a triplet's single point, 2 runs (168 atoms): 686 to 1,084 s each on 16 vCPUs (AMD EPYC).", "r²SCAN relaxation of the perfect cell in VASP, with core levels and Bader charges (168 atoms): 447 s on 16 vCPUs (AMD EPYC).", "r²SCAN single point in VASP, and its Bader charges in critic2, 3 runs (168 atoms): 210 to 277 s each on 16 vCPUs (AMD EPYC, Intel Xeon).", "r²SCAN single points without a core hole and with each, in VASP, from a semilocal warm-up, 4 runs (168 atoms): 382 to 941 s each on 16 vCPUs (AMD EPYC, Intel Xeon).", "HSE06 single point without a core hole, in VASP, from a semilocal warm-up, 3 runs (168 atoms): 684 to 1,466 s each on 16 vCPUs (AMD EPYC, Intel Xeon).", "HSE06 single point with a core hole, in VASP, from a semilocal warm-up, 7 runs (168 atoms): 758 to 1,380 s each on 16 vCPUs (AMD EPYC, Intel Xeon).", "PBEsol single points without a core hole and with each, in VASP, from a semilocal warm-up, 4 runs (168 atoms): 148 to 549 s each on 16 vCPUs (AMD EPYC, Intel Xeon).", "PBEsol single point without a core hole, in VASP, from a semilocal warm-up (168 atoms): 168 s on 16 vCPUs (AMD EPYC)."]}